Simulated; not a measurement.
{"formula": "Ca2ZrIr4Ge3", "space_group": "P-4m2", "property": "plasma frequency and Fermi velocity", "method": {"name": "r²SCAN", "program": "The DFT code and BoltzTraP2 26.3.1", "known_error": "In our tests on 28 metals, its plasma frequencies missed the measured ones by 13% in the median and were mostly too high, most of all in the magnets Fe and FeSn, at 1.7 and 2.6 times the measured."}, "notes": ["BoltzTraP2 interpolated the bands from 276 irreducible k-points. The sums over the Fermi surface are at 300 K, without spin–orbit coupling. The plasma frequency is Drude's, unscreened. All electrons are taken to have one mean free path λ, which isn't calculated. Correlations that make electrons heavier are left out."], "structure": {"cell": {"a": 4.155, "c": 10.865}, "sites": [["Ca", "2g", 0, 0.5, 0.2692], ["Zr", "1a", 0, 0, 0], ["Ir", "1c", 0.5, 0.5, 0.5], ["Ir", "1d", 0, 0, 0.5], ["Ir", "2g", 0, 0.5, 0.8534], ["Ge", "1b", 0.5, 0.5, 0], ["Ge", "2g", 0, 0.5, 0.6238]], "relaxed_in": "r²SCAN", "starting_structure": "a calculated one from the Alexandria database"}, "values": {"plasma_frequency_eV": 3.0, "rms_fermi_velocity_1e5_m_per_s": 3.75, "resistivity_times_mean_free_path_1e-16_ohm_m2": 21.5, "lowest_plasma_frequency_eV": 2.08, "highest_plasma_frequency_eV": 3.37, "resistivity_times_mean_free_path_along_best_axis_1e-16_ohm_m2": 16.7, "resistivity_times_mean_free_path_along_worst_axis_1e-16_ohm_m2": 49.8}, "ground_state": {"method": "r²SCAN", "program": "dft", "energy_above_hull_meV_per_atom": 25, "magnetic_order": "none"}, "notes_on_the_results": {"notes": ["The plasma frequency is 3.37 eV in the ab plane and 2.08 along c, with a root mean square of 3.00. On their own k-mesh, these sums have 0.46 states per eV and atom at the Fermi level.", "The resistivity times λ is 16.7 × 10⁻¹⁶ Ω m² in the ab plane and 49.8 along c, with a harmonic mean of 21.5."]}, "run_times": {"this_property": ["r²SCAN single point with band energies (10 atoms, 256 k-points, bands at 50 k-points): 29 s on 4 vCPUs (AMD EPYC).", "r²SCAN single point with band energies, 4 runs (10 atoms, 256 k-points): from 14 s (bands at 115 k-points) to 33 s (bands at 320 k-points) on 16 vCPUs (AMD EPYC), summing to 99 s.", "BoltzTraP2, band interpolation and Boltzmann transport, 3 runs (10 atoms, 7 bands): from 3 s (50 irreducible k-points) to 4 s (276 irreducible k-points) on 4 vCPUs (AMD EPYC), summing to 10 s.", "Together these used 29 vCPU-minutes."]}}